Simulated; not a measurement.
{"property": "adsorption energy", "adsorbate": "TiBr4", "adsorbate_name": "titanium tetrabromide", "adsorbate_formula": "Br4Ti", "surface": "α-quartz SiO₂(0001) with 9.7 geminal silanols per nm²", "series": ["Adsorption of compounds of Ti on α-quartz SiO₂(0001) with 9.7 geminal silanols per nm², changing the ligands", "Adsorption of TiBr4 on hydroxylated SiO₂, changing its form and face"], "definition": "The energy of the slab with one adsorbate, less those of the relaxed clean slab and the free adsorbate, so that a negative one means binding. It has no zero-point, thermal or spin–orbit term.", "method": "Plane-wave PAW DFT, with a dipole correction and Gaussian smearing of 0.01 eV, extrapolated to none. r²SCAN+rVV10 relaxed the slabs at a cutoff of 570 eV with the Γ point. rev-vdW-DF2, RPBE-D3, HSE06-D3 and ωB97M-V are self-consistent single points on those structures, at 510 eV (570 for ωB97M-V). D3 is the dftd3 library's, with zero damping for RPBE and Becke–Johnson damping for HSE06. The free adsorbate is in a box, at Γ. The DFT code's cutoffs are the middle of a smooth edge, and its single points have its search for lower electronic states. The slab's runs have no spin, and that with the adsorbate was tested for a magnetic state.", "slab": "The slab was cut from the bulk crystal, with five planes of Si. Its lowest layers are held at the bulk's places, and their cut bonds are capped with OH. Its top was annealed with the learned potential PET-MAD-S 1.6, and r²SCAN+rVV10 then chose among several forms. Its cell has 35 Si, 84 O and 28 H, and one adsorbate on one side, which is 0.70 per nm².", "search": "The learned potential PET-MAD with D3 and another learned potential proposed poses from 208 starts and 48 further moves. DFT took a few steps in 10 trials, and went on to relax 4. The search was for the whole molecule, and didn't look for its reactions, whose products may lie much lower. Starts were put in contact, so a barrier may lie between the gas and a structure here.", "known_errors": "Against 14 measured energies of small molecules on hydroxylated silica, r²SCAN+rVV10 failed our check. It missed them by 0.51 eV on average (95% of their mean), mostly binding too strongly, and changes between like cases by 0.30 eV (326%). The other methods' errors in the energies were 83% in rev-vdW-DF2, 78% in RPBE-D3, 101% in HSE06-D3 and 93% in ωB97M-V. All but one of those cases set a powder against the best site of a small patch of glass, which has deep hollows and strained Si. They leave out additions across a Si–O bond, by a rule made after the first results. On quartz, the one crystal, r²SCAN+rVV10's error was 5%. None of those adsorbates had Br or Ti. In 76 adsorptions of molecules on silicon and, less often, its oxide and nitride, mostly weak ones, the mean differences from our values corrected to CCSD(T) were 8% (0.05 eV) for r²SCAN+rVV10, 10% for rev-vdW-DF2, 12% for ωB97M-V, 15% for RPBE-D3 and 17% for HSE06-D3. In 70 random cases, two searches that were at least as thorough as this one differed by over 0.05 eV in five (by up to 1.2 eV, or about 50%), and in a sixth only one of them found a minimum with the molecule whole. So a lower structure is missed in a few per cent or more. In 25 cases, 1.3 to 2 times the area moved the energy by 0.02 eV on average (1%), and 0.19 at most. In 27 cases on nine crystalline faces, a slab half as thick again moved it by 0.01 eV on average (1%) and 0.08 at most, but on rutile TiO₂(110) the thickness moved it by up to 0.3 eV (12%).", "adsorption_energy_eV": {"r²SCAN+rVV10": -0.67, "rev-vdW-DF2": -0.44, "RPBE-D3": -0.48, "HSE06-D3": -0.73, "ωB97M-V": -0.72}, "agreement": "The 5 functionals agree on the sign. They span 0.29 eV, or 43% of r²SCAN+rVV10's value.", "log10_of_the_desorption_rate_per_s": {"about": "Only an estimate, which takes the binding energy for the barrier. Its prefactor of 1e16 per second is assumed, and could be off by two or three powers of ten. Each 0.1 eV of error in the energy is about another, and r²SCAN+rVV10 mostly binds too strongly, so the true rate is probably higher, and may lie outside the range. A reaction may come first.", "150 °C": {"r²SCAN+rVV10": 8, "range_over_the_functionals": [7, 11]}, "300 °C": {"r²SCAN+rVV10": 10, "range_over_the_functionals": [10, 12]}}, "in_r²SCAN+rVV10": {"geometry": {"about": "A bond here is a distance within 0.4 Å of the sum of two covalent radii, or 0.3 Å with H.", "binding": "Its Ti is bonded to 1 O of the surface. It accepts 1 hydrogen bond.", "bonds_to_the_surface": {"adsorbate Ti (which had bonds to 4 Br) to surface O (which had bonds to 1 H and 1 Si)": {"ang": [2.28], "bond_index_ICOBI": [0.22]}}, "hydrogen_bonds_ang": [{"surface O–H···Br": 2.54}], "height_of_its_lowest_Br_over_the_outermost_O_ang": 2.11, "its_most_changed_bonds_free_and_adsorbed_ang": {"Br–Ti": [[2.321, 2.383], [2.321, 2.373], [2.32, 2.367], [2.32, 2.34]]}, "largest_move_in_the_slab_but_for_H_ang": {"O": 0.35}, "shortest_distance_to_its_periodic_images_ang": 9.07}, "parts_of_the_energy_eV": {"straining_the_slab": 0.22, "straining_the_adsorbate": 0.42, "joining_the_two_in_those_shapes": -1.31}, "rVV10's_term_within_the_whole_eV": -0.43, "bader_charges_e": {"net_on_the_adsorbate's_atoms": 0.01, "at_its_closest_bonds_before_and_after": {"adsorbate Ti (which had bonds to 4 Br)": [1.87, 1.93], "surface O (which had bonds to 1 H and 1 Si)": [-1.47, -1.48]}}, "dipole_of_the_free_adsorbate_debye": 0.0, "shift_of_the_vacuum_level_on_adsorption_eV": 0.3, "vibrations": {"about": "Harmonic and unscaled. The slab is fixed but for atoms bonded to the adsorbate (unless 6.5 or more times as heavy as their partner), so some modes are partly the slab's. The zero-point change is with all of it fixed. The adsorbed list has only modes with over 12% of their kinetic energy on the adsorbate, so it may lack the Ti–O stretching against the surface, in which mostly the slab's lighter atom moves. Modes against the surface are rough, and those under 100 cm⁻¹ aren't listed.", "free_per_cm": [396, 395, 395, 232], "adsorbed_per_cm": [370, 358, 347, 213, 121, 107, 104], "change_of_zero_point_energy_on_adsorption_eV": 0.01}, "other_relaxed_structures": [{"binding": "Its Ti is bonded to 1 O of the surface. It accepts 1 hydrogen bond.", "closest_bonds": ["adsorbate Ti (which had bonds to 4 Br) to surface O (which had bonds to 1 H and 1 Si), 2.31 Å"], "energy_from_the_same_zero_eV": -0.56}, {"binding": "No atom of it is within bonding distance of the surface, and it has no ordinary hydrogen bond.", "energy_from_the_same_zero_eV": -0.5}, {"binding": "Its Ti is bonded to 2 O of the surface. It accepts 1 hydrogen bond.", "closest_bonds": ["adsorbate Ti (which had bonds to 4 Br) to surface O (which had bonds to 1 H and 1 Si), 2.24 Å", "adsorbate Ti (which had bonds to 4 Br) to surface O (which had bonds to 1 H and 1 Si), 2.38 Å"], "energy_from_the_same_zero_eV": -0.46}], "structure": {"about": "In Å, from the slab's nearest atom, with z along the outward normal.", "cell_ang": [[12.878, 0.0, 0.0], [-6.439, 11.153, 0.0], [0.0, 0.0, 30.0]], "adsorbate": ["Ti 0.11 0.03 2.28", "Br 2.39 0.54 1.87", "Br -0.73 -2.17 2.06", "Br 0.20 0.09 4.61", "Br -1.41 1.84 2.00"], "nearest_atoms_of_the_slab": ["O 0.00 0.00 0.00", "H 0.24 2.38 0.14", "H -0.96 -0.07 -0.24", "H 3.75 -1.48 -0.09", "H 1.38 -2.79 -0.25", "H 5.01 0.48 -0.19", "H 2.83 3.29 -0.05", "H 0.06 -4.69 -0.09", "O 0.77 2.95 -0.44", "O 2.19 0.31 -1.60", "O 1.80 -1.95 -0.54", "Si 1.01 -0.68 -1.14", "O 4.70 -1.28 -0.10", "H -3.22 -1.14 -0.25", "O -2.80 -0.28 -0.50", "O 1.02 -4.51 -0.09", "O -3.60 -2.87 -0.12", "O -4.49 1.85 -0.10", "O -2.34 1.91 -1.63", "H -1.82 4.91 -0.12", "O 3.77 3.50 -0.09", "O -1.43 -2.88 -1.62", "O 5.42 1.34 -0.39"]}}, "orbital_levels_from_the_vacuum_eV": {"about": "A thin slab's edges differ from a thick crystal's, and may be those of either face. An empty level within 1.2 eV of the vacuum is left out.", "r²SCAN+rVV10": {"clean_slab_over_the_whole_zone": {"highest_filled": -8.37, "lowest_empty": -1.91}, "free_adsorbate": {"highest_filled": -7.85, "lowest_empty": -4.44}, "with_the_adsorbate_on_the_mesh": {"highest_filled": -7.59, "lowest_empty": -4.81, "shares_of_those_on_the_adsorbate": [0.95, 0.97]}}, "HSE06": {"clean_slab_over_the_whole_zone": {"highest_filled": -9.29, "lowest_empty": -1.64}, "free_adsorbate": {"highest_filled": -8.35, "lowest_empty": -4.05}, "with_the_adsorbate_on_the_mesh": {"highest_filled": -8.08, "lowest_empty": -4.36, "shares_of_those_on_the_adsorbate": [0.96, 0.97]}}}, "runs_below": "They are those on the slab with its adsorbate, and any that ran out of memory. The references' had like inputs, and are left out with their warnings. The first steps were stopped after six on purpose, which the DFT code can call a failure.", "run_times": ["relaxations with a learned potential, and not DFT (152 atoms): 37 s on one shared H100.", "search for poses with the learned potential PET-MAD-S 1.6.0 and D3 (152 atoms): 1,364 s on 16 vCPUs (AMD EPYC).", "r²SCAN+rVV10 first steps from several poses in the DFT code, 3 runs (152 atoms): 123 to 283 s each on 8 vCPUs (AMD EPYC).", "r²SCAN+rVV10 forces at displaced structures, for vibrations, in the DFT code (152 atoms): 934 s on 8 vCPUs (AMD EPYC).", "r²SCAN+rVV10 single point, 4 runs (152 atoms): 159 to 460 s each on 8 vCPUs (AMD EPYC, Intel Xeon).", "rev-vdW-DF2 and RPBE single points (152 atoms): 59 s on 8 vCPUs (AMD EPYC).", "HSE06 single point (152 atoms): 456 s on 8 vCPUs (AMD EPYC).", "run in the DFT code that needed more memory: 736 s on 8 vCPUs (Intel Xeon).", "ωB97M-V single point (152 atoms): 584 s on 16 vCPUs (AMD EPYC)."]}